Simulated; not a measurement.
{"formula": "La2HfN2Se2", "space_group": "I4/mmm", "property": "dielectric response", "method": {"name": "r²SCAN perturbation theory, at 0 K", "program": "dft", "known_error": "In our tests against measurements, in r²SCAN, electronic permittivities over 5, in transition metals' compounds, were typically 16% too high (12 crystals)."}, "notes": ["In our tests on crystals that have gaps under 1.5 eV and no Pb or Bi, the electronic permittivity was up to 40% off.", "The indices and the reflectance, at normal incidence, hold well below the gap and above the vibrations, and the polarisability is by Clausius and Mossotti's relation. A single permittivity is a mean over directions, and the single index and the reflectance follow from the mean electronic permittivity. The principal indices are listed lowest first, and the birefringence is their spread.", "Tensors have x along a and y in the plane of a and b, and a Born tensor is that of the atom at its site's listed position, with a row for each direction of the field.", "The listed frequencies are harmonic, at Γ and transverse, with each degenerate set given once. Stability away from Γ wasn't calculated.", "The values leave out spin–orbit coupling.", "The remaining notes are on the crystal's structure and ground state.", "The gap in r²SCAN is typically 20 to 30% too narrow, by our tests.", "With spin–orbit coupling a gap in r²SCAN is usually too narrow, so it needn't be nearer the real one than the gap without."], "caution": "Some of these results are doubtful; see the notes after them.", "structure": {"cell": {"a": 4.275, "c": 15.422}, "sites": [["La", "4e", 0, 0, 0.3867], ["Hf", "2a", 0, 0, 0], ["N", "4c", 0, 0.5, 0], ["Se", "4e", 0, 0, 0.1772]], "relaxed_in": "r²SCAN", "starting_structure": "a calculated one from the Alexandria database"}, "values": {"static_permittivity": null, "electronic_permittivity": 8.64, "ionic_permittivity": null, "refractive_index": 2.94, "principal_refractive_indices": [2.909, 2.956, 2.956], "birefringence": 0.047, "reflectance_below_the_gap": 0.242, "electronic_polarisability_Å3_per_formula_unit": 24.2, "static_permittivity_tensor": null, "electronic_permittivity_tensor": [[8.74, 0, 0], [0, 8.74, 0], [0, 0, 8.46]], "born_charges_e": [{"site": "La", "mean": 4.16, "tensor": [[4.2, 0, 0], [0, 4.2, 0], [0, 0, 4.08]]}, {"site": "Hf", "mean": 6.21, "tensor": [[6.9, 0, 0], [0, 6.9, 0], [0, 0, 4.83]]}, {"site": "N", "mean": -4.56, "tensor": [[-4.16, 0, 0], [0, -6.31, 0], [0, 0, -3.22]]}, {"site": "Se", "mean": -2.71, "tensor": [[-2.42, 0, 0], [0, -2.42, 0], [0, 0, -3.28]]}], "infrared_active_frequencies_cm-1": [33, 101, 109, 147, 148, 344, 547], "permittivity_that_each_adds": null, "other_optical_frequencies_cm-1": [80, 89, 132, 158, 199], "highest_polar_longitudinal_frequency_cm-1": 625}, "ground_state": {"method": "r²SCAN", "program": "dft", "energy_above_hull_meV_per_atom": 29, "magnetic_order": "none"}, "notes_on_the_results": {"notes": ["The least direct gap is only 1.19 eV in r²SCAN, whose gaps are usually too narrow, so the electronic permittivity and the figures that grow with it may be too large. In our tests r²SCAN's ε∞ was 7% above measurement in GaAs, but 29% in Cu₂O, whose band edge has d states.", "The static permittivity is too unsure to count as a result. A polar vibration, at 33 cm⁻¹, is too near zero to tell whether the crystal would distort, since for such a vibration a real frequency under 40 cm⁻¹ can't be told from an imaginary one. As calculated, the static permittivity would be 865 in the plane of a and b and 36.5 along c, with a mean of 589. The polar vibrations' mean frequency, weighted by what each adds and taken over inverse squares, is only roughly 34 cm⁻¹.", "The lowest optical vibration's kinetic energy is 89% N and 10% La, and the highest one's 99% N.", "The structure's symmetry forbids piezoelectricity."]}, "run_times": {"this_property": ["r²SCAN DFPT Γ-point phonons, permittivity and Born charges with their ground state (7 atoms, 200 k-points, further k-points of its own for the field's response): 34 s on 16 vCPUs (AMD EPYC).", "r²SCAN DFPT Γ-point phonons with their ground state (7 atoms, 800 k-points): 63 s on 16 vCPUs (AMD EPYC).", "Together these used 26 vCPU-minutes."]}}